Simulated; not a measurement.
{"formula": "Hg2CdSe2S", "space_group": "Cmc2_1", "property": "band gap", "method": {"name": "HSE06, without phonons or spin–orbit coupling, but for the values that name the coupling", "program": "dft"}, "notes": ["The change that spin–orbit coupling makes to the gap is from HSE06 made self-consistent with it.", "In our tests on 16 gaps under 4 eV, HSE06 with the coupling was 0.2 eV narrower than measured on average, and it can be 1 eV narrower in an ionic crystal."], "values": {"band_gap_eV": 0.62, "gap_type": "direct", "valence_top_at": "Γ", "conduction_bottom_at": "Γ", "least_direct_gap_eV": 0.62, "band_gap_with_spin_orbit_eV": 0.54, "least_direct_gap_with_spin_orbit_eV": 0.54}, "structure": {"cell": {"a": 12.823, "b": 7.397, "c": 6.99}, "sites": [["Hg", "8b", 0.1622, 0.1732, 0], ["Cd", "4a", 0, 0.3433, 0.4815], ["Se", "8b", 0.1637, 0.1685, 0.618], ["S", "4a", 0, 0.3398, 0.1191]], "relaxed_in": "r²SCAN+rVV10", "starting_structure": "a calculated one from the Alexandria database"}, "ground_state": {"method": "r²SCAN+rVV10", "program": "dft", "energy_above_hull_meV_per_atom": 39, "band_gap_eV": 0.09, "band_gap_with_spin_orbit_eV": 0.0, "magnetic_order": "none"}, "notes_on_the_results": {"on_the_method": {"known_error": "In our tests on 27 semiconductors to which it gave under 1 eV, HSE06 missed the measured gap by 0.2 eV on average."}}, "run_times": {"this_property": ["HSE06 single point, 3 runs (12 atoms): from 19 s (3×3×3 k-mesh) to 30 s (60 k-points) on 16 vCPUs (AMD EPYC), summing to 77 s.", "HSE06 single point with band energies, 3 runs (12 atoms, bands at 5 k-points): from 57 s (3×3×3 k-mesh) to 99 s (60 k-points) on 16 vCPUs (AMD EPYC), summing to 3.6 min.", "HSE06+SOC single point (12 atoms, 36 k-points): 2.4 min on 32 vCPUs (AMD EPYC).", "HSE06+SOC single point with band energies (12 atoms, 36 k-points, bands at 5 k-points): 7.1 min on 32 vCPUs (AMD EPYC).", "Together these used 6.4 vCPU-hours."]}}